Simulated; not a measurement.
{"formula": "TiV3Al2", "space_group": "P4/nmm", "property": "orbital make-up of the electronic states", "method": {"name": "r²SCAN, with Löwdin's projections of the states", "program": "our DFT code", "known_error": "In our tests on 61 crystals, our DFT code and VASP agreed within 0.05 eV on a centre and 1 point on a share nine times in ten, but another choice of orbitals often changes a share by 10 to 60% of itself, and typically moves a centre by 0.1 eV, or by 0.3 for an early metal's d and 0.7 for a metal's p."}, "notes": ["Our DFT code projects the states on free atoms' orbitals, made orthogonal by Löwdin's method, and our own script averages over energy, so counts and shares are approximate.", "A shell's centre is the mean energy of the middle 80% of its filled states, over all its element's atoms, and its marks are the means around their 10% and 90% points. Its count includes its share of the bonds, so a formally empty shell has one too.", "Energies are from the Fermi level, and states are counted down to −17 eV. A shell may have gaps between its marks, so its centre is a mean and needn't be a level. Weight in a distant band can pull a mark far out, and the centre too.", "Densities of states are of both spins, and are converged to about 5%, except beside narrow peaks and in dips. Those at the Fermi level are averaged over about 0.1 eV, so beside a steep edge they take in its tail.", "The rest of the states lies in shells that aren't named, such as most elements' outer s, or in no orbital, as between the atoms. Most metals' empty p shells aren't projected on, so their neighbours' counts and shares take in part of that weight.", "The remaining notes are on the crystal's structure and ground state.", "r²SCAN can give a metal moments that are too large, or that the real one lacks, and can choose the wrong order.", "r²SCAN's large moments on V made several metals' volumes over 5% too large in our tests."], "structure": {"origin_choice": 2, "cell": {"a": 4.487, "c": 8.996}, "sites": [["Ti", "2c", 0.25, 0.25, 0.1739], ["V", "2c", 0.25, 0.25, 0.8198], ["V", "4f", 0.75, 0.25, 0.3283], ["Al", "2a", 0.75, 0.25, 0], ["Al", "2c", 0.25, 0.25, 0.5045]], "relaxed_in": "r²SCAN", "starting_structure": "a calculated one from the Alexandria database"}, "values": {"filled_shells": {"Ti 3d": {"electrons_per_atom": 2.9, "centre_eV": -1.66, "lower_mark_eV": -3.7, "upper_mark_eV": -0.5}, "V 3d": {"electrons_per_atom": 3.9, "centre_eV": -1.33, "lower_mark_eV": -3.1, "upper_mark_eV": -0.3}, "Al 3p": {"electrons_per_atom": 2.5, "centre_eV": -2.74, "lower_mark_eV": -5.8, "upper_mark_eV": -0.7}}, "states_at_the_fermi_level_per_eV_per_atom": 0.52, "mean_states_per_eV_per_atom_in_ranges_from_the_fermi_level": {"−1.5 to 0 eV": 1.19, "−0.3 to 0 eV": 0.81, "0 to 0.3 eV": 0.46, "0 to 1.5 eV": 0.78}, "shares_at_the_fermi_level_percent": {"V 3d": 68, "Ti 3d": 15, "Al 3p": 8, "the rest": 9}, "states_at_the_fermi_level_per_eV_per_atom_of_its_element": {"Ti 3d": 0.48, "V 3d": 0.71, "Al 3p": 0.13}}, "ground_state": {"method": "r²SCAN", "program": "our DFT code", "energy_above_hull_meV_per_atom": 85, "magnetic_order": "antiferromagnetic"}, "notes_on_the_results": {"notes": ["Within 1.5 eV of the Fermi level the density of states, per eV and atom and averaged over about 0.1 eV, is highest (1.46) at −1.45 eV. It stays above half of that from −2.38 to −0.08 eV, which reaches beyond those 1.5 eV. Within 1.5 eV of the Fermi level it is lowest (0.45) at +0.25 eV."]}, "run_times": {"this_property": ["Our DFT code, r²SCAN single point with density of states (24 atoms, 192 k-points, 900-point k-mesh for the density of states, spin-polarised): 1.9 min on 16 vCPUs (AMD EPYC)."]}}